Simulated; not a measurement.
{"formula": "Sc3NiGa3", "space_group": "C2/m", "property": "optical response and colour of a metal", "method": {"name": "r²SCAN", "program": "dft", "known_error": "In our tests on 21 metals, its reflectance near 633 nm missed the measured one by 4 percentage points in the median, but by 19 to 28 in copper, TiN and AuAl₂, and in an earlier test by 38 in VN."}, "notes": ["The spectrum is that of independent particles, without local fields or spin–orbit coupling. The free electrons' damping isn't calculated, but taken as 0.1 eV. The transitions between bands are smeared by 0.1 eV, and their lifetimes, which would smooth peaks and dips, are left out.", "A reflectance is a flat surface's at normal incidence, and the colour is that of its mirror reflection in daylight. They and ε are means over polarisations. The film is free-standing and has that mean ε, and the sunlight is AM1.5G. The sphere is far smaller than the wavelength, and a value for a range is a mean over photon energy.", "The lowest plasmon is taken as the first energy at which ε₁ rises through zero with an ε₂ under 2, or under 5 if that zero is sharp. The strongest peak of energy loss can lie far higher. Over 8 eV ε₁ often grazes zero, so the plasmon can be many eV wide, and another zero could have counted. Its energy hasn't been tested against measurement."], "structure": {"cell": {"a": 9.976, "b": 4.048, "c": 13.334, "beta": 109.38}, "sites": [["Sc", "4i", 0.0302, 0, 0.3837], ["Sc", "4i", 0.1028, 0, 0.9226], ["Sc", "4i", 0.2371, 0, 0.2345], ["Ni", "4i", 0.2563, 0, 0.6097], ["Ga", "4i", 0.3572, 0, 0.4592], ["Ga", "4i", 0.3854, 0, 0.9232], ["Ga", "4i", 0.4722, 0, 0.7648]], "relaxed_in": "r²SCAN", "starting_structure": "a calculated one from the Alexandria database"}, "values": {"unscreened_plasma_energy_of_free_electrons_eV": 2.82, "least_unscreened_plasma_energy_over_polarisations_eV": 1.78, "polarisation_of_plasmon_and_onset": "in the direction in which the crystal conducts best", "lowest_plasmon_eV": 14.26, "interband_onset_eV": null, "reflectance_percent": {"450 nm": 44, "550 nm": 50, "633 nm": 50, "650 nm": 51}, "permittivity_at_633_nm": {"ε1": -0.6, "ε2": 15}, "interband_ε2": {"0.5 eV": 53, "0.75 eV": 46, "1 eV": 38, "1.25 eV": 30, "1.5 eV": 23, "2 eV": 15, "3 eV": 10, "5 eV": 10}, "plasmonic_quality_−ε1/ε2_at_633_nm": 0.04, "colour_CIELAB": {"L*": 76, "a*": 0, "b*": 5, "C*": 5}, "sunlight_absorbed_by_an_opaque_piece_percent": 44, "daylight_through_a_10_nm_film_percent": 31, "width_of_hyperbolic_range_eV": 0.0, "absorption_of_a_small_sphere_in_water_um2_per_um3": {"400 to 700 nm": 20, "700 to 1350 nm": 5.9}, "mean_interband_ε2_from_800_to_2500_nm": 37}, "ground_state": {"method": "r²SCAN", "program": "dft", "energy_above_hull_meV_per_atom": 13, "magnetic_order": "none"}, "notes_on_the_results": {"notes": ["The free electrons' plasma energy is 2.82 eV (3.9 along b, 2.3 along a and 1.8 perpendicular to the ab plane). The plasmon is given for light polarised in the direction in which the crystal conducts best. That polarisation's ε₁ first rises through zero at 2.44 eV, but with an ε₂ of 9.7 that is too damped to count as a plasmon. The lowest zero that is sharp, or has little loss, is the plasmon at 14.26 eV.", "Up to 8 eV, the mean ε₂ of the transitions between bands has a local peak of 10 at 5.3 eV. For light polarised in the direction in which the crystal conducts best, the ε₂ of the transitions between bands is already over 1 at 0.3 eV, the lowest energy that is looked at, so no onset is given. A clear window, in which it stays under 1 just above the plasmon, is looked for only where the plasmon lies under 5 eV.", "At 633 nm, by axis, ε is −1.6 + 14i along b, −1.1 + 15i at 11° from c and 0.87 + 17i at 31° from a.", "The absorption of a small sphere of it in water has no strong, clear peak between 0.5 and 5 eV, but rises to 45 μm² per μm³ by 5 eV. The sphere's plasmon needs ε₁ near −3.5 and a small ε₂.", "From 1.92 eV to 3.41 eV, ε₁ is negative for one polarisation and positive for another, and that is the widest of several such stretches. But to count as hyperbolic it has to be larger in size than ε₂ in both, and no such range is 0.05 eV wide. Within that stretch it comes nearest at 3.02 eV, where ε is −1.4 + 9.5i at 33° from a and 1.3 + 9.3i along b."]}, "run_times": {"this_property": ["r²SCAN single point with independent-particle optics (14 atoms, 288 k-points, 144-point k-mesh for the optics, 207 bands, k·p interpolation between the k-points): 74 s on 16 vCPUs (AMD EPYC)."]}}